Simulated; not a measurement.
{"formula": "EuAuCd", "space_group": "Pnma", "property": "relaxed structure and formation energy", "method": {"name": "r²SCAN", "program": "our DFT code", "known_error": "On alloys and other crystals with few anions or none in our tests, it missed measured formation enthalpies by 0.05 eV per atom and volumes by 1.5% on average. Its competing phases and elements may have used any of our builds. Put on one zero, their energies agreed within 0.13 meV per atom in nine of ten, but about one magnetic run in fifty ended in another state."}, "notes": ["A learned potential took the relaxation's first steps, and DFT finished it. No distortion of lower symmetry was looked for, except any that an order of spins or orbitals brings, so the crystal may be unstable against one.", "The values with spin–orbit coupling rest on a further run, with no atom moved and the spins started along c. All the others leave it out. In our tests on six compounds, our DFT code and VASP differed by 0.01 eV per atom on average in the coupling's effect on the formation energy.", "The hull is built from a list of measured and predicted phases of these elements, in the same method. Most of those were relaxed by a learned potential and then loosely by DFT, which in a few left the potential's cell as it was.", "In our tests the cohesive energies of 22 transition metals missed by 0.4 eV per atom on average, and a compound carries its elements' errors in proportion.", "The states at the Fermi level are averaged over about 0.1 eV.", "r²SCAN puts Eu's filled 4f levels too high, which narrows the gap of a compound of divalent Eu or closes it, and its volume can be 5% too small.", "r²SCAN can choose the wrong magnetic order in a metal."], "caution": "Some of these results are doubtful; see the notes after them.", "structure": {"cell": {"a": 7.513, "b": 4.481, "c": 8.839}, "sites": [["Eu", "4c", 0.0408, 0.25, 0.1832], ["Au", "4c", 0.2554, 0.25, 0.8741], ["Cd", "4c", 0.1425, 0.25, 0.5604]], "relaxed_in": "r²SCAN", "before_relaxation": {"source": "a measured one from the Crystallography Open Database", "space_group": "Pnma", "cell": {"a": 7.552, "b": 4.506, "c": 8.786}, "sites": [["Eu", "4c", 0.0365, 0.25, 0.1834], ["Au", "4c", 0.2611, 0.25, 0.875], ["Cd", "4c", 0.1453, 0.25, 0.562]]}}, "values": {"formation_energy_eV_per_atom": -0.681, "energy_above_hull_meV_per_atom": 0, "cohesive_energy_eV_per_atom": 2.91, "band_gap_eV": 0.0, "states_at_fermi_level_per_eV_per_atom": 0.7, "unenhanced_sommerfeld_coefficient_mJ_per_K2_per_mol_of_atoms": 1.64, "density_g_per_cm3": 10.3, "volume_Å3_per_atom": 24.8, "magnetic_order": "antiferromagnetic", "kind_of_order_is_decided_in_this_method": true, "net_moment_μB_per_formula_unit": 0.0, "formation_energy_with_spin_orbit_eV_per_atom": -0.694, "band_gap_with_spin_orbit_eV": 0.0, "states_at_fermi_level_with_spin_orbit_per_eV_per_atom": 0.87, "dimensions_of_bonding": 3, "is_polar": false, "nearest_neighbours_Å": {"Au–Cd": 2.88, "Eu–Au": 3.17}, "neighbours": {"Eu": "5 Au (1 at 3.17 and 4 at 3.20 Å) and 6 Cd at 3.42 to 3.69 Å", "Au": "4 Cd (2 at 2.88, 1 at 2.90 and 1 at 2.97 Å) and 5 Eu (1 at 3.17 and 4 at 3.20 Å)", "Cd": "4 Au (2 at 2.88, 1 at 2.90 and 1 at 2.97 Å), 2 Cd at 3.28 Å and 6 Eu at 3.42 to 3.69 Å [distorted cuboctahedron]"}, "shortest_distances_of_other_pairs_Å": {"Eu–Eu": 3.94}, "lowest_mixture_of_other_formulas": [{"formula": "Eu2Au2Cd", "space_group": "P4/mbm", "share_of_atoms": 0.556, "formation_energy_eV_per_atom": -0.744, "structure_is_by_analogy": true}, {"formula": "EuAuCd2", "space_group": "Cmcm", "share_of_atoms": 0.444, "formation_energy_eV_per_atom": -0.545, "structure_is_from": "OQMD"}], "energy_above_that_mixture_meV_per_atom": -26}, "measured": ["Measured at an unlisted temperature: a = 7.552 Å, b = 4.506 Å and c = 8.786 Å (Mishra et al., Zeitschrift für anorganische und allgemeine Chemie, 2001; COD 1510076). The relaxed volume is 0.5% smaller. In the measured cell, the relaxed fractional coordinates put every atom within 0.05 Å of its measured place.", "Measured: volume 24.91 Å³/atom (diffraction)."], "notes_on_the_results": {"notes": ["The formation energy is relative to distorted bcc Eu (antiferromagnetic in r²SCAN), fcc Au and hcp Cd.", "Another structure of this formula, one built by analogy with a form of LaAuCd, in space group P-62m, is level with the crystal, and has nearly the same volume.", "The relaxed crystal is itself among the listed phases, one from the Materials Project, and the Materials Project or the COD lists a sample in its space group.", "Spin–orbit coupling's change in the states at the Fermi level is so large that it may come from a sharp peak in the density of states, and is then unreliable."]}, "run_times": {"relaxation_and_ground_state": ["Our DFT code, r²SCAN single point (12 atoms, 45 k-points, spin-polarised): 25 s on 4 vCPUs (AMD EPYC).", "Our DFT code, r²SCAN single point, 15 runs (spin-polarised): from 18 s (12 atoms, 168 k-points, light settings) to 80 s (24 atoms, 160 k-points) on 16 vCPUs (AMD EPYC), summing to 9.0 min.", "Our DFT code, r²SCAN relaxation (12 atoms, 144 k-points, spin-polarised, 6 steps): 43 s on 16 vCPUs (AMD EPYC).", "Our DFT code, r²SCAN single point with band energies (24 atoms, 160 k-points, bands at 133 k-points, spin-polarised): 3.3 min on 16 vCPUs (AMD EPYC).", "Our DFT code, r²SCAN single point with density of states (24 atoms, 36 k-points, 288-point k-mesh for the density of states, spin-polarised): 81 s on 16 vCPUs (AMD EPYC).", "Our DFT code, r²SCAN+SOC single point with density of states (24 atoms, 36 k-points, 288-point k-mesh for the density of states): 45 min on 16 vCPUs (AMD EPYC).", "Together these used 16 vCPU-hours."]}}